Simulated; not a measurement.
{"formula": "C14H11ClF3N", "space_group": "P-1", "property": "refractive index and optical absorption", "method": {"name": "r²SCAN+rVV10 by independent particles, moved to HSE06's gap, without excitons, local fields, phonons or spin–orbit coupling", "program": "dft", "known_error": "In our tests on three crystals of molecules or rare-gas atoms the refractive index was 6 to 9% too high, partly because their relaxed cells are denser than the measured ones."}, "notes": ["Local fields, which are strong in a molecule or a molecular ion, would lower the index most along its bonds, and can halve the birefringence.", "The onsets rest on HSE06's gap, which is too narrow in such crystals, and leave out excitons, which lower a real edge and so take back much of that error, or reverse it. In our two tests, that gap lay 0.3 and 0.4 eV above the measured edge of absorption.", "The remaining notes are on the crystal's structure and ground state.", "In a crystal of molecules, the gap in r²SCAN+rVV10 was typically 35 to 45% narrower than by G₀W₀ in our tests."], "structure": {"cell": {"a": 4.919, "b": 7.336, "c": 16.857, "alpha": 91.68, "beta": 91.49, "gamma": 93.91}, "sites": [["C", "2i", 0.0345, 0.2205, 0.31], ["C", "2i", 0.0253, 0.4267, 0.6319], ["C", "2i", 0.0707, 0.5756, 0.1095], ["C", "2i", 0.0617, 0.9471, 0.1274], ["C", "2i", 0.1202, 0.3315, 0.9306], ["C", "2i", 0.1575, 0.4656, 0.4054], ["C", "2i", 0.1458, 0.6717, 0.7276], ["C", "2i", 0.1856, 0.2884, 0.3767], ["C", "2i", 0.1822, 0.4936, 0.6985], ["C", "2i", 0.2545, 0.8599, 0.1696], ["C", "2i", 0.2618, 0.6693, 0.1619], ["C", "2i", 0.3655, 0.1668, 0.4205], ["C", "2i", 0.3758, 0.3791, 0.7357], ["C", "2i", 0.4559, 0.5637, 0.203], ["H", "2i", 0.057, 0.0823, 0.2879], ["H", "2i", 0.0454, 0.0932, 0.1288], ["H", "2i", 0.0668, 0.4286, 0.101], ["H", "2i", 0.0484, 0.289, 0.6089], ["H", "2i", 0.2761, 0.5191, 0.4569], ["H", "2i", 0.2662, 0.079, 0.95], ["H", "2i", 0.2578, 0.7259, 0.7805], ["H", "2i", 0.2766, 0.3958, 0.9703], ["H", "2i", 0.4035, 0.9421, 0.206], ["H", "2i", 0.3819, 0.2415, 0.7101], ["H", "2i", 0.4606, 0.4248, 0.1792], ["N", "2i", 0.1212, 0.1495, 0.9204], ["Cl", "2i", 0.4147, 0.7861, 0.937], ["F", "2i", 0.2399, 0.0928, 0.4835], ["F", "2i", 0.4388, 0.0253, 0.3745], ["F", "2i", 0.4032, 0.7436, 0.5507]], "relaxed_in": "r²SCAN+rVV10", "starting_structure": "a measured one from the Crystallography Open Database"}, "values": {"refractive_index_at_long_wavelengths": 1.84, "electronic_permittivity": 3.45, "refractive_index_at_589_nm": 1.95, "refractive_index_at_589_nm_by_polarisation": {"at 44° from c": 1.56, "at 24° from b": 1.88, "at 44° from a": 2.41}, "birefringence_at_long_wavelengths": 0.638, "birefringence_at_589_nm": 0.847, "abbe_number": 7.8, "onset_of_direct_absorption_at_1_per_μm_eV": 3.04, "onset_above_band_gap_eV": 0.14, "onset_of_direct_absorption_at_10_per_μm_eV": 3.29, "direct_absorption_at_589_nm_per_μm": 0, "efficiency_of_an_ideal_solar_cell_0.5_μm_thick_by_direct_absorption_percent": 3.8}, "ground_state": {"method": "r²SCAN+rVV10", "program": "dft", "energy_above_hull_meV_per_atom": 221, "magnetic_order": "none"}, "notes_on_the_results": {"notes": ["Every transition is moved up by 0.82 eV, which makes the least direct gap 3.04 eV, as in HSE06. The band gap in HSE06 is 2.90 eV, and without phonons nothing is absorbed between the two.", "The transition across r²SCAN+rVV10's least direct gap, at Γ, is weak: its Kane energy 2|p|²/m is 0.19 eV, as a mean over polarisations. The first transition at that point whose mean Kane energy is 1 eV or more lies 0.78 eV higher.", "Some polarisation reaches 1 per μm at 3.04 eV, and at 3.29 eV all of them do, a spread of 0.25 eV. The first polarisation lies at 32° from c and the last at 47° from c, 78° apart.", "Up to 10 eV, the mean ε₂, smoothed by 0.1 eV, has 5 peaks, of which the lowest in energy and the most prominent are 6.1 at 3.5 eV, 1.6 at 4.9 eV, 3.2 at 6.5 eV and 1.4 at 7.9 eV.", "The mean indices, the absorption, its onsets and the efficiency are from n and k averaged over the three principal polarisations, whose permittivities are the eigenvalues of the complex tensor. The electronic permittivity is the mean of those eigenvalues in the static limit, and so needn't be the mean index squared.", "Sunlight (AM1.5G) offers 2.4 mA/cm² above the band gap of 2.90 eV, of which a film 500 nm thick on a mirror, with no reflection at its front, absorbs 1.6 by direct transitions. With only the radiative loss of a perfect absorber with that gap, a film's efficiency would be 3.8%.", "At photon energies where a polarisation has a negative ε₁ and an ε₂ under 0.05, it reflects light and hardly absorbs it, so its k counts as zero in the absorption, the onsets and the efficiency.", "The remaining notes are on the crystal's structure and ground state.", "Its volume ends 5% smaller than in the measured structure from which it began. The calculation leaves out thermal and zero-point expansion."]}, "run_times": {"this_property": ["HSE06 single point with band energies (60 atoms, 18 k-points, bands at 8 k-points): 57 s on 32 vCPUs (Intel Xeon).", "r²SCAN+rVV10 single point with independent-particle optics (60 atoms, 30 k-points, 246 bands, k·p interpolation between the k-points): 31 s on 16 vCPUs (AMD EPYC).", "r²SCAN+rVV10 single point with independent-particle optics (60 atoms, 30 k-points, 1 k-point for the optics, 78 empty bands): 50 s on 16 vCPUs (Intel Xeon).", "Together these used 52 vCPU-minutes."]}}